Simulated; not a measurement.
{"formula": "Ca(OH)2", "space_group": "P-3m1", "property": "the optical frequencies, with the atoms that move in each", "method": {"name": "lattice dynamics at Γ, starting from the crystal as relaxed in optB88-vdW", "program": "VASP 6.6.1", "run_in": "optB88-vdW", "as_run": ["VASP calculated the vibrations at Γ from displacements in optB88-vdW, for the relaxed crystal."], "in_general": "The harmonic frequencies at the zone centre of the primitive cell are calculated in the ground state's own method and magnetic order, for a metal or an insulator. They leave out the longitudinal shift, anharmonicity and the rest of the zone, so they can't show that a crystal is stable. Against 15 or more crystals' measurements, r²SCAN's and HSE06's highest frequency was typically 2 or 3% off, more if soft. Our DFT code gives the force constants, or VASP the forces on displaced atoms, from which our own scripts take them. The scripts impose the crystal's symmetry and the acoustic sum rule, and find the modes."}, "notes": ["VASP calculated the vibrations at Γ from displacements in optB88-vdW, for the relaxed crystal."], "structure": {"cell": {"a": 3.583, "c": 4.823}, "sites": [["Ca", "1a", 0, 0, 0], ["O", "2d", "1/3", "2/3", 0.2382], ["H", "2d", "1/3", "2/3", 0.4397]], "relaxed_in": "optB88-vdW", "starting_structure": "a measured one from the Crystallography Open Database"}, "values": {"lowest_optical_vibration_at_Γ_in_cm⁻¹": 252, "highest_vibration_at_Γ_without_the_longitudinal_shift_in_cm⁻¹": 3637}, "notes_on_the_results": {"notes": ["Optical vibrations at Γ in cm⁻¹, each with the element that has the largest share of its kinetic energy: 252 (×2, 99% O), 273 (×2, 54% O), 328 (×2, 85% H), 345 (51% O), 370 (94% O), 698 (×2, 99% H), 3619 (94% H), 3637 (94% H). In a polar crystal these are the transverse frequencies.", "Each element's frequency in cm⁻¹, if one of its atoms moved in every primitive cell, all in step, with the other atoms held, as a root mean square over sites and directions: Ca 210, O 568 and H 2081. That leaves out the forces between an atom and its own copies, the nearest 3.6 Å away, so an atom that moved alone could be far faster. The root mean square of all the frequencies at Γ, with the three acoustic ones as zero, is 1368 cm⁻¹."]}, "run_times": {"this_calculation": ["VASP, optB88-vdW forces in one displaced cell for Γ phonons, 5 runs (5 atoms, 240 k-points): 28 to 39 s each on 16 vCPUs, summing to 2.6 min."]}}